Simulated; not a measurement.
{"material": "amorphous SiO₂/largely crystalline HfO₂ with an oxide layer of 75% Th and 25% Sr", "family": "dipole layers between amorphous silica and largely crystalline hafnia", "design": {"dopant": "Sr", "codopant": "Th", "share": 75}, "added_cations_1e14_per_cm2": {"Sr": 1.81, "Th": 5.44}, "method": "Learned potentials made this structure. NEP89 quenched the two films, and PET-MAD relaxed them, and then, with every mass set to 25 u, melted the middle of the stack at 5000 K, held it at 3200 K for 4.5 ps, cooled it to 1400 K in 9 ps and then to 100 K, and relaxed it. r²SCAN at 500 eV (PAW, Γ point, dipole correction) then relaxed it for up to 12 steps, towards 0.12 eV/Å. Atoms tagged 0 stayed where the potentials put them, and those tagged 2 moved as one body. The undoped stacks' and crystalline oxides' values were calculated beforehand in the DFT code, with the same PAW files. A threshold shift is the vacuum step of a blank, which is the same stack with a layer of HfO₂, less this stack's.", "check_against_measurements": "This method missed its check: for six elements, differences between mean shifts were 0.32 V off, where 0.25 was allowed and predicting no change gives 0.44. That supports a large change's direction, and not its size. The other quantities are unchecked. Measured with Sr alone, in other stacks: the most negative of five caps of unknown dose (Kirsch et al., Applied Physics Letters, 2008), whose shifts were 0.25 to 0.6 V in size (Sivasubramani et al., VLSI Symposium 2007). No measured shift was compared for Th.", "limits": "There is no silicon channel, gate metal or fixed charge, and the layer was put at the interface by hand. The potentials have no explicit long-range electrostatics. PET-MAD's energies favour large dipoles more than r²SCAN's do, so it probably exaggerates differences between layers. The slab's free faces can set its gap. The melt's height is fixed by an assumed volume for each oxide, which the added thickness mostly repeats.", "note": "This is one small glass. Its step scatters from glass to glass by 0.6 to 1.2 V, depending on the layer, so only the mean of many is a prediction. A state's shares are as the DFT code divides it among the atoms, and another division would give other shares.", "zero_of_the_shifts": "The blank only adds HfO₂ to HfO₂, which should shift nothing, yet its vacuum step lies 0.26 ± 0.05 V from that of the stack with no layer, for an unknown cause. So the zero of these shifts is unsure by about that much, and those from the blank were mostly more negative than the measured ones.", "threshold_shift_of_all_cells_V": {"mean": -0.555, "standard_error": 0.072, "cells": 128, "mean_from_the_stack_with_no_layer": -0.291}, "r2SCAN": {"vacuum_step_hafnia_less_silica_eV": -0.526, "slab_gap_eV": 3.971, "highest_filled_state_shares": {"O": 0.94, "Si": 0.0, "Hf": 0.04, "Sr": 0.01, "Th": 0.02}, "lowest_empty_state_shares": {"O": 0.4, "Si": 0.0, "Hf": 0.6, "Sr": 0.0, "Th": 0.0}, "threshold_shift_V": -0.902, "largest_force_left_eV_per_angstrom": 0.081, "dopants": {"Sr": {"effective_coordination_number": 5.32, "oxygen_bond_angstrom": 2.542, "share_of_its_oxygens_on_Si": 0.55, "share_of_its_oxygens_on_Hf": 0.18}, "Th": {"effective_coordination_number": 5.99, "oxygen_bond_angstrom": 2.36, "share_of_its_oxygens_on_Si": 0.36, "share_of_its_oxygens_on_Hf": 0.52}}, "Si_O_Si_bridges": 43, "oxygens_on_one_Si": 10, "O_O_bonds": 0}, "structure_from_the_learned_potentials": {"cell_angstrom": [10.5, 10.5, 30.0], "elements": "O Si Si Si O O O Si O O O Si Si O Si O Si Si Si O Si O O Si O O O Si Si O O O O O Si O O Si O O Si O O O O Si O O Si O O O O Si O Si O O O Si Si O O Si O O O O O O O O O O O O O O O Hf O O O Hf O O O Hf O O Hf O Hf O O O O Hf O O O Hf O O Hf O O Hf Hf Hf O O O Hf O Hf O O O O O Hf Hf Hf Hf O O O Hf Hf O O Hf O O O Hf Hf Hf O Hf O O O O O Sr O O Sr Th O O O O Th O Th Th O Th O O O Th O", "tags": "0011110000011011100100011010011000111010011111001101010011111000110111101221211111121212122121112112222112212112212122121212211112221222112122211111111111111111111111", "positions_angstrom": [[3.377, 3.662, 6.101], [4.443, 4.417, 7.085], [7.206, 6.63, 9.234], [7.73, 1.526, 15.05], [0.301, 5.188, 14.618], [1.029, 6.395, 12.347], [4.053, 10.207, 8.55], [3.452, 9.07, 7.547], [10.32, 10.194, 5.915], [0.429, 7.787, 7.198], [9.6, 4.135, 7.413], [3.996, 8.623, 12.093], [4.822, 0.308, 9.861], [0.727, 4.237, 5.458], [5.334, 5.722, 11.451], [4.351, 1.837, 10.139], [1.007, 7.806, 11.57], [1.226, 7.245, 8.547], [0.24, 4.218, 8.531], [8.445, 9.062, 20.118], [5.361, 7.169, 7.03], [0.87, 9.965, 8.37], [9.397, 2.346, 5.424], [8.537, 8.313, 11.432], [0.744, 1.169, 10.294], [4.699, 8.564, 6.643], [8.288, 2.032, 11.096], [9.644, 3.925, 5.826], [10.428, 0.563, 9.045], [4.543, 7.129, 11.603], [9.025, 10.48, 9.577], [4.219, 6.012, 6.962], [7.773, 5.666, 8.057], [6.551, 6.678, 6.038], [1.43, 2.101, 11.48], [4.443, 4.418, 11.144], [9.922, 3.863, 9.911], [0.819, 9.331, 6.87], [9.174, 1.494, 14.365], [2.749, 7.837, 8.385], [1.814, 3.294, 6.304], [8.272, 7.661, 9.94], [2.341, 8.615, 12.006], [6.677, 0.321, 14.599], [6.105, 5.401, 12.885], [1.325, 6.241, 13.968], [6.019, 4.172, 6.693], [0.948, 5.666, 8.643], [7.865, 0.526, 10.565], [6.45, 0.481, 9.777], [9.992, 1.498, 7.792], [10.093, 8.597, 11.952], [1.41, 1.772, 5.894], [3.788, 3.358, 10.079], [2.364, 9.515, 6.419], [7.235, 5.285, 6.548], [10.401, 5.618, 19.319], [2.265, 3.231, 10.612], [0.775, 7.737, 9.999], [9.302, 3.344, 11.349], [7.77, 5.696, 13.083], [4.112, 3.984, 8.61], [5.928, 7.349, 8.558], [10.37, 1.303, 6.21], [6.566, 5.733, 10.41], [0.128, 2.877, 12.169], [1.483, 3.366, 7.902], [7.945, 7.219, 12.462], [4.498, 9.78, 11.06], [8.55, 4.529, 12.21], [2.872, 5.923, 14.273], [8.346, 4.826, 5.431], [8.589, 1.179, 20.984], [3.351, 5.206, 22.758], [10.349, 10.455, 22.755], [8.76, 3.568, 20.295], [6.849, 7.734, 22.568], [6.566, 3.869, 19.206], [1.394, 3.543, 20.14], [3.327, 7.855, 20.284], [5.005, 6.547, 20.852], [3.738, 4.119, 19.487], [3.555, 3.012, 14.756], [10.35, 3.732, 24.144], [1.366, 8.931, 20.206], [8.598, 2.438, 24.515], [3.309, 1.141, 18.9], [1.6, 1.069, 23.038], [2.21, 10.425, 15.171], [5.099, 7.691, 24.524], [3.351, 3.731, 24.141], [8.699, 8.674, 15.834], [5.102, 1.068, 23.038], [10.372, 1.054, 18.885], [1.725, 6.566, 20.85], [0.806, 9.622, 17.335], [3.348, 2.48, 22.555], [6.509, 2.721, 17.273], [5.086, 1.676, 20.957], [1.604, 4.879, 24.575], [3.35, 10.453, 22.752], [8.6, 6.324, 23.055], [1.599, 2.438, 24.509], [6.765, 2.903, 15.164], [1.787, 5.041, 18.684], [8.6, 10.135, 24.572], [10.351, 5.208, 22.762], [6.827, 7.999, 20.46], [10.349, 8.988, 24.151], [1.626, 10.464, 18.966], [1.48, 3.872, 17.25], [5.1, 2.437, 24.51], [10.342, 2.484, 22.557], [8.404, 5.216, 19.225], [5.1, 4.878, 24.574], [10.343, 7.478, 20.279], [10.341, 7.735, 22.569], [8.597, 7.692, 24.53], [5.192, 9.117, 20.07], [6.849, 2.482, 22.556], [4.935, 6.981, 15.783], [8.599, 1.071, 23.041], [6.991, 2.281, 20.478], [5.102, 6.32, 23.052], [6.851, 3.73, 24.143], [6.643, 1.197, 18.826], [3.252, 9.143, 18.479], [8.535, 4.836, 17.315], [5.0, 10.382, 18.196], [3.35, 8.987, 24.147], [6.852, 5.207, 22.76], [1.601, 10.134, 24.569], [10.34, 2.313, 20.454], [5.099, 10.133, 24.57], [1.597, 7.692, 24.522], [8.602, 4.88, 24.576], [5.123, 5.435, 18.907], [3.218, 2.447, 20.425], [6.85, 8.986, 24.15], [1.341, 6.621, 17.202], [1.6, 6.321, 23.052], [6.851, 10.453, 22.755], [3.348, 7.731, 22.567], [8.553, 6.539, 20.934], [2.184, 1.359, 12.665], [0.921, 7.686, 14.679], [0.021, 9.968, 14.148], [4.522, 9.05, 13.553], [1.602, 1.136, 20.92], [0.921, 2.925, 15.096], [6.404, 8.589, 15.36], [7.828, 9.776, 11.657], [6.823, 6.594, 18.955], [4.526, 9.666, 16.269], [9.536, 7.708, 18.349], [8.834, 9.891, 17.958], [7.907, 5.926, 14.651], [9.712, 6.496, 16.311], [4.761, 4.845, 14.956], [5.324, 4.49, 17.078], [2.599, 8.274, 16.366], [6.643, 9.262, 17.581], [3.47, 6.575, 18.666], [5.022, 1.541, 16.855], [4.059, 0.846, 14.601], [8.04, 1.398, 16.684]]}, "structure_after_r2SCAN": {"cell_angstrom": [10.5, 10.5, 30.0], "elements": "O Si Si Si O O O Si O O O Si Si O Si O Si Si Si O Si O O Si O O O Si Si O O O O O Si O O Si O O Si O O O O Si O O Si O O O O Si O Si O O O Si Si O O Si O O O O O O O O O O O O O O O Hf O O O Hf O O O Hf O O Hf O Hf O O O O Hf O O O Hf O O Hf O O Hf Hf Hf O O O Hf O Hf O O O O O Hf Hf Hf Hf O O O Hf Hf O O Hf O O O Hf Hf Hf O Hf O O O O O Sr O O Sr Th O O O O Th O Th Th O Th O O O Th O", "tags": "0011110000011011100100011010011000111010011111001101010011111000110111101221211111121212122121112112222112212112212122121212211112221222112122211111111111111111111111", "positions_angstrom": [[3.377, 3.662, 6.101], [4.443, 4.417, 7.085], [7.182, 6.594, 9.233], [7.585, 1.082, 14.801], [0.08, 4.832, 14.336], [0.905, 6.192, 12.125], [4.053, 10.207, 8.55], [3.452, 9.07, 7.547], [10.32, 10.194, 5.915], [0.429, 7.787, 7.198], [9.6, 4.135, 7.413], [3.922, 8.451, 11.965], [4.792, 0.265, 9.886], [0.727, 4.237, 5.458], [5.267, 5.636, 11.33], [4.311, 1.792, 10.134], [0.916, 7.689, 11.52], [1.226, 7.245, 8.547], [0.24, 4.218, 8.531], [8.218, 8.45, 19.969], [5.361, 7.169, 7.03], [0.87, 9.965, 8.37], [9.397, 2.346, 5.424], [8.485, 8.252, 11.457], [0.729, 1.147, 10.281], [4.699, 8.564, 6.643], [8.256, 1.994, 11.044], [9.644, 3.925, 5.826], [10.428, 0.563, 9.045], [4.457, 7.026, 11.32], [9.016, 10.46, 9.544], [4.219, 6.012, 6.962], [7.773, 5.666, 8.057], [6.551, 6.678, 6.038], [1.402, 2.076, 11.449], [4.391, 4.309, 11.148], [9.9, 3.84, 9.885], [0.819, 9.331, 6.87], [9.013, 1.128, 14.091], [2.749, 7.837, 8.385], [1.814, 3.294, 6.304], [8.237, 7.593, 9.971], [2.281, 8.443, 11.934], [6.56, -0.158, 14.397], [6.003, 5.371, 12.779], [1.127, 5.894, 13.74], [6.019, 4.172, 6.693], [0.948, 5.666, 8.643], [7.854, 0.473, 10.545], [6.413, 0.418, 9.802], [9.992, 1.498, 7.792], [10.033, 8.468, 11.991], [1.41, 1.772, 5.894], [3.736, 3.3, 10.046], [2.364, 9.515, 6.419], [7.235, 5.285, 6.548], [10.158, 5.061, 18.984], [2.204, 3.208, 10.546], [0.685, 7.773, 9.946], [9.263, 3.296, 11.304], [7.657, 5.602, 13.006], [4.112, 3.984, 8.61], [5.928, 7.349, 8.558], [10.37, 1.303, 6.21], [6.516, 5.612, 10.32], [0.09, 2.844, 12.129], [1.483, 3.366, 7.902], [7.838, 7.164, 12.479], [4.414, 9.739, 11.079], [8.461, 4.477, 12.127], [2.67, 5.562, 14.068], [8.346, 4.826, 5.431], [8.375, 0.566, 20.7], [3.119, 4.567, 22.478], [10.118, 9.816, 22.475], [8.549, 2.95, 20.014], [6.618, 7.094, 22.288], [6.336, 3.288, 18.984], [1.169, 2.957, 19.868], [3.107, 7.264, 20.025], [4.796, 5.926, 20.597], [3.514, 3.52, 19.207], [3.425, 2.672, 14.661], [10.119, 3.093, 23.864], [1.144, 8.328, 19.921], [8.367, 1.8, 24.235], [3.078, 0.575, 18.609], [1.368, 0.43, 22.758], [2.171, 10.013, 14.943], [4.868, 7.052, 24.244], [3.119, 3.092, 23.861], [8.532, 8.26, 15.733], [4.87, 0.429, 22.758], [10.176, 0.483, 18.619], [1.498, 5.945, 20.569], [0.637, 9.125, 17.007], [3.117, 1.841, 22.274], [6.36, 2.238, 17.032], [4.861, 1.04, 20.652], [1.372, 4.24, 24.295], [3.118, 9.814, 22.472], [8.368, 5.685, 22.775], [1.368, 1.799, 24.229], [6.563, 2.417, 14.907], [1.585, 4.49, 18.451], [8.369, 9.496, 24.292], [10.119, 4.569, 22.482], [6.593, 7.385, 20.202], [10.117, 8.349, 23.87], [1.426, 9.866, 18.675], [1.206, 3.395, 16.984], [4.868, 1.798, 24.23], [10.111, 1.845, 22.277], [8.169, 4.603, 18.975], [4.869, 4.238, 24.294], [10.118, 6.893, 20.034], [10.109, 7.096, 22.289], [8.366, 7.053, 24.25], [4.953, 8.517, 19.874], [6.617, 1.842, 22.275], [4.704, 6.535, 15.636], [8.368, 0.432, 22.76], [6.783, 1.679, 20.217], [4.871, 5.681, 22.772], [6.62, 3.092, 23.863], [6.522, 0.613, 18.558], [3.071, 8.571, 18.243], [8.309, 4.266, 17.06], [4.813, 9.857, 18.003], [3.118, 8.348, 23.867], [6.62, 4.568, 22.48], [1.37, 9.495, 24.289], [10.135, 1.721, 20.187], [4.867, 9.494, 24.29], [1.366, 7.053, 24.242], [8.37, 4.24, 24.296], [4.905, 4.854, 18.667], [2.995, 1.854, 20.148], [6.619, 8.347, 23.87], [1.219, 6.133, 16.974], [1.369, 5.682, 22.772], [6.619, 9.814, 22.475], [3.116, 7.092, 22.287], [8.325, 5.906, 20.663], [2.185, 1.334, 12.592], [0.74, 7.294, 14.516], [-0.167, 9.562, 14.438], [4.48, 8.65, 13.443], [1.388, 0.529, 20.64], [0.815, 2.565, 14.779], [6.292, 8.109, 15.196], [7.809, 9.722, 11.626], [6.614, 6.002, 18.689], [4.414, 9.202, 16.082], [9.385, 7.26, 18.146], [8.583, 9.413, 17.848], [7.71, 5.733, 14.587], [9.598, 6.001, 16.208], [4.596, 4.462, 14.735], [5.168, 3.986, 16.826], [2.541, 7.733, 16.097], [6.447, 8.673, 17.459], [3.277, 6.002, 18.425], [4.849, 1.074, 16.687], [3.981, 0.493, 14.491], [7.892, 0.926, 16.43]]}, "run_times": ["melt and quench of 2 cells with the learned potential PET-MAD, 64 runs (166 atoms): 2,112 to 5,669 s each on 4 vCPUs (AMD EPYC, Intel Xeon).", "r²SCAN relaxation, 128 runs (166 atoms): 172 to 1,540 s each on 16 vCPUs (AMD EPYC, Intel Xeon).", "HSE06 single point, 4 runs (166 atoms): 456 to 964 s each on 16 vCPUs (AMD EPYC, Intel Xeon)."]}